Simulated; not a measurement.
{"material": "amorphous Sr₀.₆Si₀.₄O₁.₄ on GaN", "family": "amorphous insulators on GaN and silicon carbide", "design": {"channel": "GaN", "host": "Sr", "guest": "Si", "share": 0.4, "nitrogen": 0}, "what": "one periodic stack of amorphous Sr₀.₆Si₀.₄O₁.₄ and GaN(0001), with two interfaces", "formula": "Ga120Sr28H18N120O75Si19", "method": "Quenched from the melt with the learned potential PET-MAD, and partly relaxed in r²SCAN with the channel's inner planes held. The barriers use this stack's line-up, HSE06 edges for the channel, and dielectric-dependent PBE0 edges for the vibrating glass. The channel is two mirrored halves, whose backs are capped with hydrogen and face each other across a gap.", "check_against_measurements": {"summary": "Barriers for holes were compared with 18 photoemission values from three groups, mostly of simple oxides on GaN. A change of insulator within one group's values was 0.63 eV off, against 1.03 eV for predicting no change, but among the metal oxides alone it was hardly better than predicting no change. Barriers for electrons failed the same check (1.6 eV off, no better than no change), and oxynitrides, the interface's own dipole and the other properties are unchecked.", "properties": {"barrier for holes": {"bar": "missed, with an error in a change of 0.63 eV, where 0.5 was allowed and predicting no change gives 1.03", "least_change_taken_as_resolved": "0.65 eV"}}, "failed": {"barrier for electrons": "an error in a change of 1.63 eV, against a bar of 0.50 and 1.60 for predicting no change"}}, "known_limit": "Against 12 measured cases on GaN and SiC, ten of this method's conduction edges were within about 0.8 eV, as often high as low. MgO's was about 3 eV too low, and that of an oxide of Al and Ti 1.5 eV too high. So a change in the barrier for electrons between insulators was no better than predicting none.", "caveats": ["By our own rule, a cell is partly crystallised if its cations' strongest Bragg peak is over half a perfect crystal's. Glassy ones have 0.15 to 0.4 of it, and some lie between.", "The hybrid's gaps of these glasses can miss those of real films by about 2 eV either way. Silica's is 9.9 eV against a measured 8.9 (Afanas'ev and Stesmans, 2000), and MgO's barriers on GaN are 2.3 eV for holes and 0.1 for electrons, against a measured 1.2 and 2.8 (Supardan and colleagues, 2019)."], "quench_ps": 13.8, "partly_crystallised": false, "strongest_bragg_peak_of_the_cations": 0.233, "barriers_ev": {"electrons": 2.039, "holes": 1.173}, "r2scan_gap_at_one_k_point_ev": 1.8, "largest_force_left_ev_angstrom": 0.096, "structure_from_learned_potential": {"lattice_angstrom": [[9.567, 5.524, 0.0], [-9.567, 5.524, 0.0], [0.0, 0.0, 49.5]], "sites_fractional": [["Ga", 0.0039, 0.5012, 0.5578], ["Ga", 0.1716, 0.8358, 0.5679], ["Ga", 0.0047, 0.0061, 0.5708], ["Ga", 0.1681, 0.3329, 0.5661], ["Ga", 0.3353, 0.6686, 0.5657], ["Ga", 0.3369, 0.1688, 0.5656], ["Ga", 0.5012, 0.5014, 0.5657], ["Ga", 0.668, 0.8348, 0.5709], ["Ga", 0.5027, 0.0056, 0.5677], ["Ga", 0.6681, 0.3334, 0.5655], ["Ga", 0.8357, 0.6644, 0.5701], ["Ga", 0.8351, 0.1705, 0.5686], ["N", 0.1702, 0.6691, 0.5526], ["N", 0.3357, 0.0015, 0.5535], ["N", 0.169, 0.1678, 0.5542], ["N", 0.3341, 0.5013, 0.5529], ["N", 0.502, 0.8374, 0.5553], ["N", 0.5033, 0.3371, 0.553], ["N", 0.6708, 0.6688, 0.5554], ["N", 0.8358, 0.0019, 0.5559], ["N", 0.6689, 0.1673, 0.5534], ["N", 0.8352, 0.5001, 0.5535], ["N", 0.0012, 0.835, 0.5561], ["N", 0.0039, 0.3337, 0.5528], ["Ga", 0.1695, 0.6696, 0.5131], ["Ga", 0.334, 0.0001, 0.5144], ["Ga", 0.1661, 0.1655, 0.5147], ["Ga", 0.3334, 0.4999, 0.514], ["Ga", 0.5019, 0.8349, 0.5152], ["Ga", 0.4999, 0.3338, 0.5139], ["Ga", 0.6678, 0.6681, 0.5155], ["Ga", 0.8338, 0.9995, 0.516], ["Ga", 0.667, 0.166, 0.5145], ["Ga", 0.8311, 0.5006, 0.5135], ["Ga", 0.9998, 0.8341, 0.516], ["Ga", 1.0, 0.3305, 0.5132], ["N", 0.0, 0.5, 0.5014], ["N", 0.1667, 0.8333, 0.5014], ["N", 0.0, 0.0, 0.5014], ["N", 0.1667, 0.3333, 0.5014], ["N", 0.3333, 0.6667, 0.5014], ["N", 0.3333, 0.1667, 0.5014], ["N", 0.5, 0.5, 0.5014], ["N", 0.6667, 0.8333, 0.5014], ["N", 0.5, 0.0, 0.5014], ["N", 0.6667, 0.3333, 0.5014], ["N", 0.8333, 0.6667, 0.5014], ["N", 0.8333, 0.1667, 0.5014], ["Ga", 0.0, 0.5, 0.4619], ["Ga", 0.1667, 0.8333, 0.4619], ["Ga", 0.0, 0.0, 0.4619], ["Ga", 0.1667, 0.3333, 0.4619], ["Ga", 0.3333, 0.6667, 0.4619], ["Ga", 0.3333, 0.1667, 0.4619], ["Ga", 0.5, 0.5, 0.4619], ["Ga", 0.6667, 0.8333, 0.4619], ["Ga", 0.5, 0.0, 0.4619], ["Ga", 0.6667, 0.3333, 0.4619], ["Ga", 0.8333, 0.6667, 0.4619], ["Ga", 0.8333, 0.1667, 0.4619], ["N", 0.1667, 0.6667, 0.449], ["N", 0.3333, 1.0, 0.449], ["N", 0.1667, 0.1667, 0.449], ["N", 0.3333, 0.5, 0.449], ["N", 0.5, 0.8333, 0.449], ["N", 0.5, 0.3333, 0.449], ["N", 0.6667, 0.6667, 0.449], ["N", 0.8333, 1.0, 0.449], ["N", 0.6667, 0.1667, 0.449], ["N", 0.8333, 0.5, 0.449], ["N", 0.0, 0.8333, 0.449], ["N", 1.0, 0.3333, 0.449], ["Ga", 0.1667, 0.6667, 0.4094], ["Ga", 0.3333, 1.0, 0.4094], ["Ga", 0.1667, 0.1667, 0.4094], ["Ga", 0.3333, 0.5, 0.4094], ["Ga", 0.5, 0.8333, 0.4094], ["Ga", 0.5, 0.3333, 0.4094], ["Ga", 0.6667, 0.6667, 0.4094], ["Ga", 0.8333, 1.0, 0.4094], ["Ga", 0.6667, 0.1667, 0.4094], ["Ga", 0.8333, 0.5, 0.4094], ["Ga", 0.0, 0.8333, 0.4094], ["Ga", 1.0, 0.3333, 0.4094], ["N", 0.0, 0.5, 0.3965], ["N", 0.1667, 0.8333, 0.3965], ["N", 0.0, 0.0, 0.3965], ["N", 0.1667, 0.3333, 0.3965], ["N", 0.3333, 0.6667, 0.3965], ["N", 0.3333, 0.1667, 0.3965], ["N", 0.5, 0.5, 0.3965], ["N", 0.6667, 0.8333, 0.3965], ["N", 0.5, 0.0, 0.3965], ["N", 0.6667, 0.3333, 0.3965], ["N", 0.8333, 0.6667, 0.3965], ["N", 0.8333, 0.1667, 0.3965], ["Ga", 0.0, 0.5, 0.3569], ["Ga", 0.1667, 0.8333, 0.3569], ["Ga", 0.0, 0.0, 0.3569], ["Ga", 0.1667, 0.3333, 0.3569], ["Ga", 0.3333, 0.6667, 0.3569], ["Ga", 0.3333, 0.1667, 0.3569], ["Ga", 0.5, 0.5, 0.3569], ["Ga", 0.6667, 0.8333, 0.3569], ["Ga", 0.5, 0.0, 0.3569], ["Ga", 0.6667, 0.3333, 0.3569], ["Ga", 0.8333, 0.6667, 0.3569], ["Ga", 0.8333, 0.1667, 0.3569], ["N", 0.1667, 0.6667, 0.344], ["N", 0.3333, 1.0, 0.344], ["N", 0.1667, 0.1667, 0.344], ["N", 0.3333, 0.5, 0.344], ["N", 0.5, 0.8333, 0.344], ["N", 0.5, 0.3333, 0.344], ["N", 0.6667, 0.6667, 0.344], ["N", 0.8333, 1.0, 0.344], ["N", 0.6667, 0.1667, 0.344], ["N", 0.8333, 0.5, 0.344], ["N", 0.0, 0.8333, 0.344], ["N", 1.0, 0.3333, 0.344], ["H", 0.3333, 1.0, 0.3234], ["H", 0.1667, 0.1667, 0.3234], ["H", 0.3333, 0.5, 0.3234], ["H", 0.5, 0.8333, 0.3234], ["H", 0.6667, 0.6667, 0.3234], ["H", 0.6667, 0.1667, 0.3234], ["H", 0.8333, 0.5, 0.3234], ["H", 0.0, 0.8333, 0.3234], ["H", 1.0, 0.3333, 0.3234], ["Ga", 0.0073, 0.5034, 0.0014], ["Ga", 0.1724, 0.8313, 0.001], ["Ga", 0.0088, 0.0024, 0.9994], ["Ga", 0.1683, 0.3316, 0.9998], ["Ga", 0.3389, 0.6676, 0.0002], ["Ga", 0.3371, 0.1696, 0.0002], ["Ga", 0.5077, 0.4994, 0.0], ["Ga", 0.6689, 0.8325, 0.0018], ["Ga", 0.5017, 0.9996, 0.9996], ["Ga", 0.6729, 0.335, 0.0005], ["Ga", 0.8391, 0.6685, 0.0018], ["Ga", 0.832, 0.1591, 0.9997], ["N", 0.1732, 0.6664, 0.0146], ["N", 0.337, 0.0021, 0.0123], ["N", 0.1707, 0.1678, 0.014], ["N", 0.3385, 0.4989, 0.0117], ["N", 0.5015, 0.8339, 0.0137], ["N", 0.5053, 0.333, 0.0131], ["N", 0.6706, 0.6673, 0.0137], ["N", 0.8401, 0.9985, 0.0129], ["N", 0.6695, 0.1671, 0.0127], ["N", 0.8391, 0.5008, 0.0136], ["N", 0.006, 0.8351, 0.0127], ["N", 0.999, 0.3299, 0.0119], ["Ga", 0.1677, 0.6667, 0.0532], ["Ga", 0.3342, 0.0006, 0.0522], ["Ga", 0.1671, 0.1667, 0.0527], ["Ga", 0.334, 0.4999, 0.052], ["Ga", 0.4996, 0.8334, 0.0527], ["Ga", 0.5005, 0.3332, 0.0525], ["Ga", 0.6668, 0.6666, 0.0529], ["Ga", 0.8349, 0.0002, 0.0524], ["Ga", 0.667, 0.1668, 0.0523], ["Ga", 0.834, 0.4998, 0.0529], ["Ga", 0.001, 0.8342, 0.0525], ["Ga", 0.9997, 0.3325, 0.0521], ["N", 0.0, 0.5, 0.0654], ["N", 0.1667, 0.8333, 0.0654], ["N", 0.0, 0.0, 0.0654], ["N", 0.1667, 0.3333, 0.0654], ["N", 0.3333, 0.6667, 0.0654], ["N", 0.3333, 0.1667, 0.0654], ["N", 0.5, 0.5, 0.0654], ["N", 0.6667, 0.8333, 0.0654], ["N", 0.5, 0.0, 0.0654], ["N", 0.6667, 0.3333, 0.0654], ["N", 0.8333, 0.6667, 0.0654], ["N", 0.8333, 0.1667, 0.0654], ["Ga", 0.0, 0.5, 0.1049], ["Ga", 0.1667, 0.8333, 0.1049], ["Ga", 0.0, 0.0, 0.1049], ["Ga", 0.1667, 0.3333, 0.1049], ["Ga", 0.3333, 0.6667, 0.1049], ["Ga", 0.3333, 0.1667, 0.1049], ["Ga", 0.5, 0.5, 0.1049], ["Ga", 0.6667, 0.8333, 0.1049], ["Ga", 0.5, 0.0, 0.1049], ["Ga", 0.6667, 0.3333, 0.1049], ["Ga", 0.8333, 0.6667, 0.1049], ["Ga", 0.8333, 0.1667, 0.1049], ["N", 0.1667, 0.6667, 0.1179], ["N", 0.3333, 1.0, 0.1179], ["N", 0.1667, 0.1667, 0.1179], ["N", 0.3333, 0.5, 0.1179], ["N", 0.5, 0.8333, 0.1179], ["N", 0.5, 0.3333, 0.1179], ["N", 0.6667, 0.6667, 0.1179], ["N", 0.8333, 1.0, 0.1179], ["N", 0.6667, 0.1667, 0.1179], ["N", 0.8333, 0.5, 0.1179], ["N", 0.0, 0.8333, 0.1179], ["N", 1.0, 0.3333, 0.1179], ["Ga", 0.1667, 0.6667, 0.1574], ["Ga", 0.3333, 1.0, 0.1574], ["Ga", 0.1667, 0.1667, 0.1574], ["Ga", 0.3333, 0.5, 0.1574], ["Ga", 0.5, 0.8333, 0.1574], ["Ga", 0.5, 0.3333, 0.1574], ["Ga", 0.6667, 0.6667, 0.1574], ["Ga", 0.8333, 1.0, 0.1574], ["Ga", 0.6667, 0.1667, 0.1574], ["Ga", 0.8333, 0.5, 0.1574], ["Ga", 0.0, 0.8333, 0.1574], ["Ga", 1.0, 0.3333, 0.1574], ["N", 0.0, 0.5, 0.1703], ["N", 0.1667, 0.8333, 0.1703], ["N", 0.0, 0.0, 0.1703], ["N", 0.1667, 0.3333, 0.1703], ["N", 0.3333, 0.6667, 0.1703], ["N", 0.3333, 0.1667, 0.1703], ["N", 0.5, 0.5, 0.1703], ["N", 0.6667, 0.8333, 0.1703], ["N", 0.5, 0.0, 0.1703], ["N", 0.6667, 0.3333, 0.1703], ["N", 0.8333, 0.6667, 0.1703], ["N", 0.8333, 0.1667, 0.1703], ["Ga", 0.0, 0.5, 0.2099], ["Ga", 0.1667, 0.8333, 0.2099], ["Ga", 0.0, 0.0, 0.2099], ["Ga", 0.1667, 0.3333, 0.2099], ["Ga", 0.3333, 0.6667, 0.2099], ["Ga", 0.3333, 0.1667, 0.2099], ["Ga", 0.5, 0.5, 0.2099], ["Ga", 0.6667, 0.8333, 0.2099], ["Ga", 0.5, 0.0, 0.2099], ["Ga", 0.6667, 0.3333, 0.2099], ["Ga", 0.8333, 0.6667, 0.2099], ["Ga", 0.8333, 0.1667, 0.2099], ["N", 0.1667, 0.6667, 0.2228], ["N", 0.3333, 1.0, 0.2228], ["N", 0.1667, 0.1667, 0.2228], ["N", 0.3333, 0.5, 0.2228], ["N", 0.5, 0.8333, 0.2228], ["N", 0.5, 0.3333, 0.2228], ["N", 0.6667, 0.6667, 0.2228], ["N", 0.8333, 1.0, 0.2228], ["N", 0.6667, 0.1667, 0.2228], ["N", 0.8333, 0.5, 0.2228], ["N", 0.0, 0.8333, 0.2228], ["N", 1.0, 0.3333, 0.2228], ["H", 0.3333, 1.0, 0.2434], ["H", 0.1667, 0.1667, 0.2434], ["H", 0.3333, 0.5, 0.2434], ["H", 0.5, 0.8333, 0.2434], ["H", 0.6667, 0.6667, 0.2434], ["H", 0.6667, 0.1667, 0.2434], ["H", 0.8333, 0.5, 0.2434], ["H", 0.0, 0.8333, 0.2434], ["H", 1.0, 0.3333, 0.2434], ["O", 0.4005, 0.6507, 0.888], ["O", 0.1924, 0.8152, 0.6031], ["Sr", 0.505, 0.2232, 0.9211], ["O", 0.8838, 0.439, 0.8634], ["O", 0.5094, 0.0412, 0.6056], ["Sr", 0.3749, 0.874, 0.8883], ["Si", 0.1328, 0.0909, 0.7652], ["O", 0.5078, 0.5872, 0.8439], ["O", 0.9934, 0.5825, 0.7514], ["O", 0.8339, 0.2482, 0.6652], ["Sr", 0.7179, 0.5318, 0.8693], ["O", 0.7448, 0.1572, 0.7838], ["O", 0.1644, 0.6706, 0.92], ["O", 0.3893, 0.3185, 0.8297], ["Sr", 0.0877, 0.6126, 0.7065], ["Sr", 0.9997, 0.2817, 0.8138], ["Si", 0.6504, 0.5427, 0.7255], ["Si", 0.2847, 0.9784, 0.6902], ["O", 0.6334, 0.9425, 0.9199], ["O", 0.507, 0.2082, 0.6468], ["O", 0.3256, 0.6386, 0.6032], ["O", 0.6491, 0.8418, 0.9652], ["O", 0.4068, 0.5178, 0.7966], ["O", 0.3272, 0.1905, 0.9632], ["O", 0.1035, 0.3223, 0.6729], ["O", 0.3995, 0.0876, 0.8452], ["Si", 0.9423, 0.2459, 0.6872], ["O", 0.4751, 0.4141, 0.7247], ["Sr", 0.5227, 0.6621, 0.9294], ["O", 0.6028, 0.9804, 0.743], ["Sr", 0.2375, 0.1905, 0.639], ["O", 0.6687, 0.729, 0.8843], ["Sr", 0.6604, 0.6438, 0.6336], ["O", 0.1226, 0.5611, 0.6552], ["Si", 0.1344, 0.6174, 0.768], ["O", 0.0321, 0.031, 0.6075], ["Sr", 0.9563, 0.7635, 0.7718], ["O", 0.6915, 0.3686, 0.9627], ["O", 0.1972, 0.9633, 0.6629], ["Sr", 0.4917, 0.7782, 0.7131], ["O", 0.3222, 0.6622, 0.9624], ["Si", 0.1825, 0.6646, 0.9519], ["O", 0.2282, 0.441, 0.8379], ["Sr", 0.0208, 0.8084, 0.9306], ["Si", 0.3264, 0.4988, 0.6125], ["Si", 0.1793, 0.1742, 0.9519], ["O", 0.0878, 0.2014, 0.7766], ["Sr", 0.1225, 0.8737, 0.8317], ["O", 0.9411, 0.3254, 0.7152], ["O", 0.3307, 0.4964, 0.6459], ["Sr", 0.889, 0.3282, 0.9361], ["O", 0.1524, 0.297, 0.9632], ["O", 0.1784, 0.801, 0.9647], ["Sr", 0.3274, 0.7042, 0.8166], ["Sr", 0.8114, 0.9918, 0.8847], ["O", 0.2222, 0.7501, 0.8533], ["O", 0.4939, 0.9263, 0.7927], ["O", 0.6544, 0.3214, 0.6028], ["Si", 0.3823, 0.2171, 0.855], ["O", 0.8607, 0.2146, 0.6036], ["O", 0.1151, 0.4828, 0.7845], ["O", 0.7016, 0.5197, 0.92], ["O", 0.5242, 0.0036, 0.9625], ["Si", 0.4097, 0.2438, 0.7278], ["Sr", 0.3447, 0.9496, 0.7579], ["Si", 0.1701, 0.0703, 0.896], ["Sr", 0.768, 0.3677, 0.7525], ["O", 0.5569, 0.8512, 0.8535], ["O", 0.833, 0.6543, 0.9644], ["O", 0.8189, 0.1743, 0.8522], ["O", 0.5544, 0.5107, 0.9634], ["O", 0.267, 0.6676, 0.7467], ["O", 0.9692, 0.2976, 0.8944], ["Sr", 0.1449, 0.531, 0.8768], ["Sr", 0.5971, 0.0772, 0.831], ["O", 0.1917, 0.1881, 0.9192], ["O", 0.8348, 0.6286, 0.6061], ["O", 0.266, 0.0061, 0.9063], ["O", 0.353, 0.1516, 0.6996], ["O", 0.0085, 0.9814, 0.7454], ["Sr", 0.8903, 0.4088, 0.6264], ["Sr", 0.6644, 0.6858, 0.7983], ["O", 0.6605, 0.8296, 0.6074], ["O", 0.2886, 0.5731, 0.6943], ["O", 0.1703, 0.7487, 0.788], ["O", 0.1809, 0.8746, 0.7137], ["Si", 0.5137, 0.1876, 0.6151], ["O", 0.7285, 0.4726, 0.709], ["Sr", 0.8309, 0.0264, 0.6328], ["O", 0.3713, 0.179, 0.6024], ["Si", 0.8392, 0.2873, 0.8762], ["O", 0.7072, 0.2313, 0.8973], ["O", 0.174, 0.004, 0.7854], ["O", 0.0421, 0.5256, 0.9644], ["Si", 0.2106, 0.4918, 0.6672], ["O", 0.4935, 0.3155, 0.8774], ["O", 0.8428, 0.8314, 0.6557], ["Si", 0.3718, 0.4555, 0.827], ["Sr", 0.8814, 0.1058, 0.7438], ["Sr", 0.3524, 0.8335, 0.6338], ["O", 0.726, 0.9092, 0.7805], ["O", 0.2739, 0.1995, 0.747], ["Si", 0.6973, 0.5147, 0.952], ["O", 0.8762, 0.7266, 0.8177], ["O", 0.519, 0.2047, 0.7403], ["O", 0.9026, 0.0867, 0.6942], ["O", 0.1889, 0.3544, 0.6038], ["Si", 0.6502, 0.9785, 0.9514], ["Sr", 0.9216, 0.8759, 0.6991], ["Si", 0.6385, 0.9884, 0.7754], ["O", 0.0075, 0.9514, 0.8946], ["Si", 0.5331, 0.7072, 0.8676], ["O", 0.6626, 0.6866, 0.7143], ["Sr", 0.0195, 0.8298, 0.6282], ["Sr", 0.6172, 0.2133, 0.6877], ["O", 0.7964, 0.1182, 0.9624], ["Sr", 0.2738, 0.4333, 0.7555], ["O", 0.0523, 0.0187, 0.9622], ["O", 0.7033, 0.5634, 0.7572], ["O", 0.2184, 0.1458, 0.8665], ["O", 0.4656, 0.4954, 0.6031], ["O", 0.4154, 0.9491, 0.6861]]}, "structure_after_r2scan": {"lattice_angstrom": [[9.567, 5.524, 0.0], [-9.567, 5.524, 0.0], [0.0, 0.0, 49.5]], "sites_fractional": [["Ga", 0.0023, 0.5008, 0.5584], ["Ga", 0.1683, 0.8343, 0.5675], ["Ga", 0.002, 0.0053, 0.5704], ["Ga", 0.1661, 0.3328, 0.5662], ["Ga", 0.3335, 0.6683, 0.5659], ["Ga", 0.3342, 0.1673, 0.5655], ["Ga", 0.4973, 0.4999, 0.5662], ["Ga", 0.667, 0.8343, 0.5704], ["Ga", 0.5001, 0.0038, 0.5678], ["Ga", 0.6648, 0.3317, 0.5659], ["Ga", 0.8316, 0.6624, 0.5697], ["Ga", 0.8328, 0.1699, 0.5689], ["N", 0.1687, 0.6681, 0.5526], ["N", 0.3337, 0.0004, 0.5534], ["N", 0.1674, 0.1677, 0.5542], ["N", 0.332, 0.501, 0.5529], ["N", 0.5004, 0.8364, 0.5553], ["N", 0.5008, 0.3365, 0.5532], ["N", 0.6667, 0.6665, 0.5552], ["N", 0.8341, 0.0021, 0.5556], ["N", 0.6663, 0.1664, 0.5536], ["N", 0.8327, 0.4981, 0.5536], ["N", 0.9979, 0.8337, 0.5558], ["N", 0.0015, 0.3328, 0.553], ["Ga", 0.1693, 0.6694, 0.5132], ["Ga", 0.3339, 1.0, 0.5145], ["Ga", 0.166, 0.1657, 0.5147], ["Ga", 0.3333, 0.5, 0.5141], ["Ga", 0.5015, 0.8349, 0.5153], ["Ga", 0.4998, 0.334, 0.5142], ["Ga", 0.6671, 0.6676, 0.5155], ["Ga", 0.8335, 0.9998, 0.516], ["Ga", 0.6666, 0.1658, 0.5147], ["Ga", 0.8309, 0.5003, 0.5137], ["Ga", 0.9993, 0.834, 0.5159], ["Ga", 0.9998, 0.3305, 0.5135], ["N", 0.0, 0.5, 0.5014], ["N", 0.1667, 0.8333, 0.5014], ["N", 0.0, 0.0, 0.5014], ["N", 0.1667, 0.3333, 0.5014], ["N", 0.3333, 0.6667, 0.5014], ["N", 0.3333, 0.1667, 0.5014], ["N", 0.5, 0.5, 0.5014], ["N", 0.6667, 0.8333, 0.5014], ["N", 0.5, 0.0, 0.5014], ["N", 0.6667, 0.3333, 0.5014], ["N", 0.8333, 0.6667, 0.5014], ["N", 0.8333, 0.1667, 0.5014], ["Ga", 0.0, 0.5, 0.4619], ["Ga", 0.1667, 0.8333, 0.4619], ["Ga", 0.0, 0.0, 0.4619], ["Ga", 0.1667, 0.3333, 0.4619], ["Ga", 0.3333, 0.6667, 0.4619], ["Ga", 0.3333, 0.1667, 0.4619], ["Ga", 0.5, 0.5, 0.4619], ["Ga", 0.6667, 0.8333, 0.4619], ["Ga", 0.5, 0.0, 0.4619], ["Ga", 0.6667, 0.3333, 0.4619], ["Ga", 0.8333, 0.6667, 0.4619], ["Ga", 0.8333, 0.1667, 0.4619], ["N", 0.1667, 0.6667, 0.449], ["N", 0.3333, 1.0, 0.449], ["N", 0.1667, 0.1667, 0.449], ["N", 0.3333, 0.5, 0.449], ["N", 0.5, 0.8333, 0.449], ["N", 0.5, 0.3333, 0.449], ["N", 0.6667, 0.6667, 0.449], ["N", 0.8333, 1.0, 0.449], ["N", 0.6667, 0.1667, 0.449], ["N", 0.8333, 0.5, 0.449], ["N", 0.0, 0.8333, 0.449], ["N", 1.0, 0.3333, 0.449], ["Ga", 0.1667, 0.6667, 0.4094], ["Ga", 0.3333, 1.0, 0.4094], ["Ga", 0.1667, 0.1667, 0.4094], ["Ga", 0.3333, 0.5, 0.4094], ["Ga", 0.5, 0.8333, 0.4094], ["Ga", 0.5, 0.3333, 0.4094], ["Ga", 0.6667, 0.6667, 0.4094], ["Ga", 0.8333, 1.0, 0.4094], ["Ga", 0.6667, 0.1667, 0.4094], ["Ga", 0.8333, 0.5, 0.4094], ["Ga", 0.0, 0.8333, 0.4094], ["Ga", 1.0, 0.3333, 0.4094], ["N", 0.0, 0.5, 0.3965], ["N", 0.1667, 0.8333, 0.3965], ["N", 0.0, 0.0, 0.3965], ["N", 0.1667, 0.3333, 0.3965], ["N", 0.3333, 0.6667, 0.3965], ["N", 0.3333, 0.1667, 0.3965], ["N", 0.5, 0.5, 0.3965], ["N", 0.6667, 0.8333, 0.3965], ["N", 0.5, 0.0, 0.3965], ["N", 0.6667, 0.3333, 0.3965], ["N", 0.8333, 0.6667, 0.3965], ["N", 0.8333, 0.1667, 0.3965], ["Ga", 0.0, 0.5, 0.3569], ["Ga", 0.1667, 0.8333, 0.3569], ["Ga", 0.0, 0.0, 0.3569], ["Ga", 0.1667, 0.3333, 0.3569], ["Ga", 0.3333, 0.6667, 0.3569], ["Ga", 0.3333, 0.1667, 0.3569], ["Ga", 0.5, 0.5, 0.3569], ["Ga", 0.6667, 0.8333, 0.3569], ["Ga", 0.5, 0.0, 0.3569], ["Ga", 0.6667, 0.3333, 0.3569], ["Ga", 0.8333, 0.6667, 0.3569], ["Ga", 0.8333, 0.1667, 0.3569], ["N", 0.1667, 0.6667, 0.344], ["N", 0.3333, 1.0, 0.344], ["N", 0.1667, 0.1667, 0.344], ["N", 0.3333, 0.5, 0.344], ["N", 0.5, 0.8333, 0.344], ["N", 0.5, 0.3333, 0.344], ["N", 0.6667, 0.6667, 0.344], ["N", 0.8333, 1.0, 0.344], ["N", 0.6667, 0.1667, 0.344], ["N", 0.8333, 0.5, 0.344], ["N", 0.0, 0.8333, 0.344], ["N", 1.0, 0.3333, 0.344], ["H", 0.3333, 1.0, 0.3234], ["H", 0.1667, 0.1667, 0.3234], ["H", 0.3333, 0.5, 0.3234], ["H", 0.5, 0.8333, 0.3234], ["H", 0.6667, 0.6667, 0.3234], ["H", 0.6667, 0.1667, 0.3234], ["H", 0.8333, 0.5, 0.3234], ["H", 0.0, 0.8333, 0.3234], ["H", 1.0, 0.3333, 0.3234], ["Ga", 0.0029, 0.5015, 0.0011], ["Ga", 0.1683, 0.8309, 0.0007], ["Ga", 0.0042, 0.0014, 0.9994], ["Ga", 0.1643, 0.3309, 0.9999], ["Ga", 0.3339, 0.6673, 0.9994], ["Ga", 0.3331, 0.169, 0.9993], ["Ga", 0.5022, 0.4997, 0.0], ["Ga", 0.6652, 0.831, 0.0012], ["Ga", 0.4988, 0.9988, 0.9994], ["Ga", 0.6675, 0.3349, 0.9998], ["Ga", 0.8346, 0.667, 0.0009], ["Ga", 0.8289, 0.1589, 0.9992], ["N", 0.1691, 0.6657, 0.0143], ["N", 0.3338, 0.0018, 0.0119], ["N", 0.1674, 0.1666, 0.0138], ["N", 0.334, 0.4994, 0.0116], ["N", 0.4979, 0.8322, 0.0134], ["N", 0.5006, 0.3326, 0.0128], ["N", 0.6676, 0.6665, 0.0135], ["N", 0.8359, 0.9979, 0.0127], ["N", 0.6666, 0.1678, 0.0124], ["N", 0.835, 0.5, 0.0132], ["N", 0.0015, 0.8337, 0.0124], ["N", 0.9955, 0.329, 0.012], ["Ga", 0.1674, 0.6666, 0.0529], ["Ga", 0.3338, 0.0007, 0.0519], ["Ga", 0.1669, 0.1666, 0.0525], ["Ga", 0.3335, 0.5002, 0.0519], ["Ga", 0.4991, 0.833, 0.0525], ["Ga", 0.4999, 0.333, 0.0523], ["Ga", 0.6667, 0.6667, 0.0527], ["Ga", 0.8343, 0.0001, 0.0523], ["Ga", 0.6667, 0.167, 0.052], ["Ga", 0.8335, 0.4998, 0.0525], ["Ga", 0.0002, 0.8338, 0.0523], ["Ga", 0.9991, 0.3323, 0.052], ["N", 0.0, 0.5, 0.0654], ["N", 0.1667, 0.8333, 0.0654], ["N", 0.0, 0.0, 0.0654], ["N", 0.1667, 0.3333, 0.0654], ["N", 0.3333, 0.6667, 0.0654], ["N", 0.3333, 0.1667, 0.0654], ["N", 0.5, 0.5, 0.0654], ["N", 0.6667, 0.8333, 0.0654], ["N", 0.5, 0.0, 0.0654], ["N", 0.6667, 0.3333, 0.0654], ["N", 0.8333, 0.6667, 0.0654], ["N", 0.8333, 0.1667, 0.0654], ["Ga", 0.0, 0.5, 0.1049], ["Ga", 0.1667, 0.8333, 0.1049], ["Ga", 0.0, 0.0, 0.1049], ["Ga", 0.1667, 0.3333, 0.1049], ["Ga", 0.3333, 0.6667, 0.1049], ["Ga", 0.3333, 0.1667, 0.1049], ["Ga", 0.5, 0.5, 0.1049], ["Ga", 0.6667, 0.8333, 0.1049], ["Ga", 0.5, 0.0, 0.1049], ["Ga", 0.6667, 0.3333, 0.1049], ["Ga", 0.8333, 0.6667, 0.1049], ["Ga", 0.8333, 0.1667, 0.1049], ["N", 0.1667, 0.6667, 0.1179], ["N", 0.3333, 1.0, 0.1179], ["N", 0.1667, 0.1667, 0.1179], ["N", 0.3333, 0.5, 0.1179], ["N", 0.5, 0.8333, 0.1179], ["N", 0.5, 0.3333, 0.1179], ["N", 0.6667, 0.6667, 0.1179], ["N", 0.8333, 1.0, 0.1179], ["N", 0.6667, 0.1667, 0.1179], ["N", 0.8333, 0.5, 0.1179], ["N", 0.0, 0.8333, 0.1179], ["N", 1.0, 0.3333, 0.1179], ["Ga", 0.1667, 0.6667, 0.1574], ["Ga", 0.3333, 1.0, 0.1574], ["Ga", 0.1667, 0.1667, 0.1574], ["Ga", 0.3333, 0.5, 0.1574], ["Ga", 0.5, 0.8333, 0.1574], ["Ga", 0.5, 0.3333, 0.1574], ["Ga", 0.6667, 0.6667, 0.1574], ["Ga", 0.8333, 1.0, 0.1574], ["Ga", 0.6667, 0.1667, 0.1574], ["Ga", 0.8333, 0.5, 0.1574], ["Ga", 0.0, 0.8333, 0.1574], ["Ga", 1.0, 0.3333, 0.1574], ["N", 0.0, 0.5, 0.1703], ["N", 0.1667, 0.8333, 0.1703], ["N", 0.0, 0.0, 0.1703], ["N", 0.1667, 0.3333, 0.1703], ["N", 0.3333, 0.6667, 0.1703], ["N", 0.3333, 0.1667, 0.1703], ["N", 0.5, 0.5, 0.1703], ["N", 0.6667, 0.8333, 0.1703], ["N", 0.5, 0.0, 0.1703], ["N", 0.6667, 0.3333, 0.1703], ["N", 0.8333, 0.6667, 0.1703], ["N", 0.8333, 0.1667, 0.1703], ["Ga", 0.0, 0.5, 0.2099], ["Ga", 0.1667, 0.8333, 0.2099], ["Ga", 0.0, 0.0, 0.2099], ["Ga", 0.1667, 0.3333, 0.2099], ["Ga", 0.3333, 0.6667, 0.2099], ["Ga", 0.3333, 0.1667, 0.2099], ["Ga", 0.5, 0.5, 0.2099], ["Ga", 0.6667, 0.8333, 0.2099], ["Ga", 0.5, 0.0, 0.2099], ["Ga", 0.6667, 0.3333, 0.2099], ["Ga", 0.8333, 0.6667, 0.2099], ["Ga", 0.8333, 0.1667, 0.2099], ["N", 0.1667, 0.6667, 0.2228], ["N", 0.3333, 1.0, 0.2228], ["N", 0.1667, 0.1667, 0.2228], ["N", 0.3333, 0.5, 0.2228], ["N", 0.5, 0.8333, 0.2228], ["N", 0.5, 0.3333, 0.2228], ["N", 0.6667, 0.6667, 0.2228], ["N", 0.8333, 1.0, 0.2228], ["N", 0.6667, 0.1667, 0.2228], ["N", 0.8333, 0.5, 0.2228], ["N", 0.0, 0.8333, 0.2228], ["N", 1.0, 0.3333, 0.2228], ["H", 0.3333, 1.0, 0.2434], ["H", 0.1667, 0.1667, 0.2434], ["H", 0.3333, 0.5, 0.2434], ["H", 0.5, 0.8333, 0.2434], ["H", 0.6667, 0.6667, 0.2434], ["H", 0.6667, 0.1667, 0.2434], ["H", 0.8333, 0.5, 0.2434], ["H", 0.0, 0.8333, 0.2434], ["H", 1.0, 0.3333, 0.2434], ["O", 0.3732, 0.6463, 0.8875], ["O", 0.1799, 0.8106, 0.6027], ["Sr", 0.4843, 0.2426, 0.916], ["O", 0.8538, 0.4345, 0.8622], ["O", 0.4995, 0.0345, 0.6056], ["Sr", 0.3465, 0.8641, 0.8897], ["Si", 0.0892, 0.0835, 0.7649], ["O", 0.4615, 0.5867, 0.8405], ["O", 0.9485, 0.5863, 0.7499], ["O", 0.8183, 0.2636, 0.669], ["Sr", 0.7063, 0.5488, 0.8623], ["O", 0.7039, 0.1544, 0.784], ["O", 0.145, 0.6686, 0.9197], ["O", 0.3398, 0.3169, 0.8259], ["Sr", 0.0551, 0.6024, 0.7058], ["Sr", 0.9549, 0.279, 0.8123], ["Si", 0.605, 0.5314, 0.7252], ["Si", 0.2573, 0.9706, 0.6894], ["O", 0.627, 0.941, 0.9196], ["O", 0.496, 0.1977, 0.6471], ["O", 0.3219, 0.641, 0.6035], ["O", 0.6476, 0.8402, 0.9646], ["O", 0.3545, 0.517, 0.7933], ["O", 0.3173, 0.1871, 0.9622], ["O", 0.0833, 0.3138, 0.6705], ["O", 0.3562, 0.0898, 0.8393], ["Si", 0.9298, 0.2461, 0.6877], ["O", 0.43, 0.4047, 0.7241], ["Sr", 0.5152, 0.6651, 0.9273], ["O", 0.5681, 0.9876, 0.7419], ["Sr", 0.231, 0.1875, 0.639], ["O", 0.6394, 0.7259, 0.8802], ["Sr", 0.652, 0.6411, 0.6337], ["O", 0.1106, 0.5606, 0.6551], ["Si", 0.0854, 0.6136, 0.7672], ["O", 0.0256, 0.0294, 0.6071], ["Sr", 0.9094, 0.7579, 0.774], ["O", 0.6772, 0.3691, 0.9619], ["O", 0.1948, 0.9618, 0.6596], ["Sr", 0.452, 0.769, 0.7154], ["O", 0.3099, 0.6616, 0.9616], ["Si", 0.1674, 0.6605, 0.9516], ["O", 0.183, 0.4416, 0.8356], ["Sr", 0.0082, 0.8115, 0.9304], ["Si", 0.3186, 0.4996, 0.6132], ["Si", 0.169, 0.1729, 0.9518], ["O", 0.0438, 0.1939, 0.7759], ["Sr", 0.0969, 0.8789, 0.8321], ["O", 0.9558, 0.3289, 0.7166], ["O", 0.3184, 0.4966, 0.6467], ["Sr", 0.8596, 0.3254, 0.9353], ["O", 0.1461, 0.2969, 0.9635], ["O", 0.1632, 0.7969, 0.9643], ["Sr", 0.2868, 0.7032, 0.8155], ["Sr", 0.7879, 0.9895, 0.8823], ["O", 0.1912, 0.7516, 0.8538], ["O", 0.4518, 0.9241, 0.7914], ["O", 0.6452, 0.3152, 0.6031], ["Si", 0.3496, 0.2224, 0.8508], ["O", 0.8531, 0.2112, 0.6041], ["O", 0.0569, 0.4719, 0.7819], ["O", 0.6755, 0.5174, 0.9191], ["O", 0.5172, 0.996, 0.9627], ["Si", 0.3675, 0.2355, 0.7277], ["Sr", 0.2987, 0.9446, 0.7576], ["Si", 0.1488, 0.0723, 0.8949], ["Sr", 0.72, 0.3687, 0.7563], ["O", 0.5184, 0.8478, 0.8523], ["O", 0.8208, 0.6518, 0.9634], ["O", 0.7824, 0.1685, 0.851], ["O", 0.5406, 0.5131, 0.9632], ["O", 0.2207, 0.6668, 0.7464], ["O", 0.9354, 0.2911, 0.8933], ["Sr", 0.1145, 0.5256, 0.8763], ["Sr", 0.5563, 0.0703, 0.8309], ["O", 0.1763, 0.1881, 0.919], ["O", 0.8237, 0.6236, 0.6056], ["O", 0.2477, 0.0095, 0.9038], ["O", 0.3235, 0.1435, 0.699], ["O", 0.9622, 0.9687, 0.7462], ["Sr", 0.875, 0.4021, 0.6278], ["Sr", 0.6126, 0.6794, 0.7968], ["O", 0.6641, 0.8291, 0.6068], ["O", 0.259, 0.5571, 0.696], ["O", 0.1226, 0.7416, 0.7883], ["O", 0.1386, 0.8676, 0.7108], ["Si", 0.5047, 0.1809, 0.6153], ["O", 0.6825, 0.4555, 0.7105], ["Sr", 0.8273, 0.024, 0.6333], ["O", 0.3646, 0.176, 0.6023], ["Si", 0.8061, 0.282, 0.8751], ["O", 0.6735, 0.2254, 0.8959], ["O", 0.1316, 0.9993, 0.7856], ["O", 0.0295, 0.519, 0.9639], ["Si", 0.1928, 0.4857, 0.6675], ["O", 0.4749, 0.3231, 0.8707], ["O", 0.8343, 0.8271, 0.6559], ["Si", 0.3245, 0.455, 0.8238], ["Sr", 0.8415, 0.0989, 0.743], ["Sr", 0.3318, 0.8326, 0.6353], ["O", 0.6801, 0.9034, 0.7788], ["O", 0.2234, 0.186, 0.7446], ["Si", 0.6809, 0.5142, 0.9513], ["O", 0.8202, 0.7078, 0.8199], ["O", 0.4739, 0.1992, 0.7425], ["O", 0.8749, 0.0816, 0.693], ["O", 0.1826, 0.3559, 0.6037], ["Si", 0.6452, 0.9763, 0.9512], ["Sr", 0.8859, 0.863, 0.7006], ["Si", 0.5978, 0.9886, 0.7744], ["O", 0.9866, 0.9517, 0.8937], ["Si", 0.4986, 0.7036, 0.8655], ["O", 0.6221, 0.6747, 0.7126], ["Sr", 0.0072, 0.8259, 0.6278], ["Sr", 0.5893, 0.2028, 0.6901], ["O", 0.7904, 0.1189, 0.9619], ["Sr", 0.2096, 0.4199, 0.7508], ["O", 0.0419, 0.0175, 0.9619], ["O", 0.6553, 0.5574, 0.7572], ["O", 0.1931, 0.1538, 0.866], ["O", 0.4571, 0.4943, 0.6036], ["O", 0.3867, 0.9375, 0.6885]]}, "definitions": "The barrier for holes is the channel's valence edge less the insulator's, and that for electrons is the insulator's conduction edge less the channel's. By our own rule, the glass's valence edge passes over one filled level for every 20 anions, which in oxides usually puts it 0.2 to 0.7 eV under the highest, and with nitrogen can put it further. Its conduction edge passes over up to as many empty levels that are spread over fewer than ten atoms.", "run_times": ["r²SCAN and HSE06 on the channel's crystal (4 atoms): 11 s on 16 vCPUs (Intel Xeon).", "melt, quench and vibrations of the glass with PET-MAD, 6 runs (108 atoms): 1,565 to 3,192 s each on 4 vCPUs (AMD EPYC).", "r²SCAN relaxation of the glass in the DFT code, 6 runs (108 atoms): 127 to 496 s each on 16 vCPUs (AMD EPYC, Intel Xeon).", "levels of the glass in the DFT code, once with HSE06 and twice with dielectric-dependent PBE0, 6 runs (108 atoms): 203 to 370 s each on 16 vCPUs (AMD EPYC, Intel Xeon).", "melt and quench of the insulator on the channel with PET-MAD, 10 runs (290 atoms): 1,551 to 13,207 s each on 16 vCPUs (AMD EPYC).", "r²SCAN relaxation of the stack in the DFT code, 10 runs (380 atoms): 434 to 940 s each on 16 vCPUs (AMD EPYC, Intel Xeon)."]}